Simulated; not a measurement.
{"title": "Pb in place of Ge, by its depth in Ge(111)-2×2 with adatoms", "sort": "surface segregation", "process": "epitaxy on Ge from the vapour, or its doping, pretreatment or contamination", "equation": "Pb (deep) + Ge (shallow) → Pb (shallow) + Ge (deep)", "surface": "Ge(111)-2×2 with adatoms: one adatom over a second-layer atom (the T4 site) and one rest atom in each 2×2 unit, as a model of the clean face's larger reconstruction. It is clean.", "series": [{"series": "surface segregation, as the dopant changes (crystal: Ge; face: (111)-2×2 with adatoms; cover: none)", "what_changes": "the dopant", "here": "Pb"}, {"series": "surface segregation, as the crystal changes (dopant: Pb; face: (111)-2×2 with adatoms; cover: none)", "what_changes": "the crystal", "here": "Ge"}, {"series": "surface segregation, as the face changes (dopant: Pb; crystal: Ge; cover: none)", "what_changes": "the face", "here": "(111)-2×2 with adatoms"}], "method": {"slab": "The slab has 10 atomic layers, and was built at the bulk's r²SCAN+rVV10 lattice constants. Its lowest two layers are held, as is the underside's ending of H. The top's reconstruction and cover were chosen, and weren't tested against others. The dopant was relaxed from the lattice's sites. No other form, such as an interstitial, was searched for. For this record DFT relaxed all but the 36 held atoms of the slab's 135 (PbGe₁₂₂H₁₂), in a periodic cell of 13.86 by 13.86 Å at 60° (1.66 nm²) that is 30 Å high.", "dft": "Plane-wave PAW DFT in our DFT code, with a cutoff of 510 eV (around which the plane waves fade out), a 2×2 mesh of k-points shifted from Γ by 0.5 and 0.5 of a step, Gaussian smearing of 0.02 eV and a dipole correction. Structures were converged on r²SCAN+rVV10's own forces, to 0.03 eV/Å unless a doubt says otherwise, by our optimiser, in which a learned potential only chooses the next point. Each energy is then a single point with a search for lower electronic states, magnetic ones included. The values in HSE06-D3(BJ), rev-vdW-DF2 and RPBE are such single points on r²SCAN+rVV10's structures, and not those methods' own minima or saddles. RPBE has no dispersion term, so can put a state that dispersion binds, as it does a large adsorbed molecule, far too high.", "search": "Each slab was relaxed by DFT from the built lattice, with no search for rebuilt forms, so a lower form may exist."}, "known_errors": ["This sort of step missed our check against measurements. Against 6 measured segregation enthalpies on Si(001) and Ge(001), r²SCAN+rVV10 was off by 0.29 eV on average (53% of their mean size), and too low in 4. On the same structures the error was 0.30 eV (53%) in HSE06-D3(BJ), 0.26 eV (47%) in rev-vdW-DF2, 0.28 eV (51%) in RPBE. Of 9 differences over 0.3 eV between those cases, r²SCAN+rVV10 had the right sign in 8, and was off by 0.39 eV (72%) on average. The references are all one laboratory's, from growth that may not have reached equilibrium, and no compound was checked.", "On our structures, mostly of non-metals, VASP's single points repeated 133 of r²SCAN+rVV10's barriers to 0.008 eV on average (1% of their mean size), and 159 reaction energies to 0.012 eV (1%). A finer k-mesh moved such values by under 0.01 eV on average (under 1%), and by 0.17 eV at most.", "Segregation energies can depend more on the k-mesh than that average, where the dopant gives a carrier. A dopant can also give its carrier to the surface's own states, and its energy then needn't have levelled off by the deep reference's layer.", "Energies are electronic ones, extrapolated to no smearing, with no zero-point, thermal or entropy terms and no spin–orbit coupling. They hold for this slab and coverage, and the slab's size wasn't varied for this case."], "values": [{"quantity": "segregation energy to an adatom's place", "definition": "The neutral slab's energy with the Pb atom there, less that with it in the sixth atomic layer, so it's negative where the shallower site is favoured. There is one Pb atom to 166 Å² of the face, so neither state is the dilute bulk's. Where a layer has several such sites, the lowest counts.", "eV": {"r²SCAN+rVV10": -1.36, "HSE06-D3(BJ)": -1.25, "rev-vdW-DF2": -1.3, "RPBE": -1.39}, "agreement": "The slab's 3 methods with dispersion agree on the sign, and span 0.11 eV, or 8% of r²SCAN+rVV10's value. RPBE, without dispersion, has the same sign as r²SCAN+rVV10."}, {"quantity": "segregation energy to the top atomic layer (a site that bears an adatom)", "definition": "As for the value before, at this site.", "eV": {"r²SCAN+rVV10": -0.66, "HSE06-D3(BJ)": -0.58, "rev-vdW-DF2": -0.59, "RPBE": -0.6}, "agreement": "The slab's 3 methods with dispersion agree on the sign, and span 0.08 eV, or 12% of r²SCAN+rVV10's value. RPBE, without dispersion, has the same sign as r²SCAN+rVV10."}, {"quantity": "segregation energy to the top atomic layer (a threefold site)", "definition": "As for the value before, at this site.", "eV": {"r²SCAN+rVV10": -0.88, "HSE06-D3(BJ)": -0.82, "rev-vdW-DF2": -0.84, "RPBE": -0.89}, "agreement": "The slab's 3 methods with dispersion agree on the sign, and span 0.06 eV, or 7% of r²SCAN+rVV10's value. RPBE, without dispersion, has the same sign as r²SCAN+rVV10."}, {"quantity": "segregation energy to the second atomic layer", "definition": "As for the value before, at this site.", "eV": {"r²SCAN+rVV10": -0.47, "HSE06-D3(BJ)": -0.41, "rev-vdW-DF2": -0.43, "RPBE": -0.44}, "agreement": "The slab's 3 methods with dispersion agree on the sign, and span 0.06 eV, or 13% of r²SCAN+rVV10's value. RPBE, without dispersion, has the same sign as r²SCAN+rVV10."}, {"quantity": "segregation energy to the third atomic layer", "definition": "As for the value before, at this site.", "eV": {"r²SCAN+rVV10": -0.23, "HSE06-D3(BJ)": -0.21, "rev-vdW-DF2": -0.21, "RPBE": -0.21}, "agreement": "The slab's 3 methods with dispersion agree on the sign, and span 0.02 eV, or 9% of r²SCAN+rVV10's value. RPBE, without dispersion, has the same sign as r²SCAN+rVV10."}], "states": {"about": "All of these are r²SCAN+rVV10's, unless a key names another method. An atom's number is its place in the cell, and a bonded neighbour is any atom within about 1.3 times the sum of the covalent radii, which at a saddle can be a mere contact. Bader's charges are left out where their basins were doubtful, and on a slab with covalent bonds between like atoms, where their signs can mislead. Löwdin's are on another scale, and are too positive by the electrons that their orbitals miss, as their mean shows. A slab's gap and edges are those of the whole thin slab at its k-points, surface states and underside included, so they aren't the material's own. Those points omit Γ, so they can overstate even the slab's gap, and serve only to compare states. The dipole is the whole cell's, and is positive where its positive end is on top.", "each": [{"state": "Pb in an adatom's place", "formula": "PbGe₁₂₂H₁₂", "forms_relaxed_by_dft": 1, "bonded_neighbours_Å": {"Pb134": "Ge16 2.87, Ge4 2.91, Ge2 2.91, Ge6 2.92"}, "loewdin_charges_e": {"Pb134": 0.29, "mean of all atoms": 0.03}, "gap_eV": {"r²SCAN+rVV10": 0.42, "HSE06-D3(BJ)": 0.66}, "band_edges_from_the_vacuum_eV": {"r²SCAN+rVV10": {"highest_filled": -4.66, "lowest_empty": -4.24}, "HSE06-D3(BJ)": {"highest_filled": -4.73, "lowest_empty": -4.07}}, "dipole_e_Å": -0.15, "positions_Å": "Ge2 9.26 0.04 21.30; Ge4 12.66 2.01 21.30; Ge6 9.25 3.98 21.30; Ge16 10.38 2.01 20.26; Pb134 10.39 2.00 23.13"}, {"state": "Pb in the top atomic layer (a site that bears an adatom)", "formula": "PbGe₁₂₂H₁₂", "forms_relaxed_by_dft": 1, "bonded_neighbours_Å": {"Pb6": "Ge20 2.73, Ge17 2.73, Ge16 2.79, Ge134 2.85"}, "loewdin_charges_e": {"Pb6": 0.19, "mean of all atoms": 0.03}, "gap_eV": {"r²SCAN+rVV10": 0.55, "HSE06-D3(BJ)": 0.81}, "band_edges_from_the_vacuum_eV": {"r²SCAN+rVV10": {"highest_filled": -4.76, "lowest_empty": -4.21}, "HSE06-D3(BJ)": {"highest_filled": -4.82, "lowest_empty": -4.01}}, "dipole_e_Å": -0.26, "positions_Å": "Pb6 9.22 4.03 21.63; Ge16 10.42 1.96 20.20; Ge17 6.64 3.87 20.74; Ge20 10.65 6.18 20.74; Ge134 10.52 1.78 22.80"}, {"state": "Pb in the top atomic layer (a threefold site)", "formula": "PbGe₁₂₂H₁₂", "forms_relaxed_by_dft": 1, "bonded_neighbours_Å": {"Pb3": "Ge14 2.75, Ge17 2.75, Ge15 2.75"}, "loewdin_charges_e": {"Pb3": 0.15, "mean of all atoms": 0.03}, "gap_eV": {"r²SCAN+rVV10": 0.55, "HSE06-D3(BJ)": 0.82}, "band_edges_from_the_vacuum_eV": {"r²SCAN+rVV10": {"highest_filled": -4.65, "lowest_empty": -4.1}, "HSE06-D3(BJ)": {"highest_filled": -4.72, "lowest_empty": -3.9}}, "dipole_e_Å": -0.19, "positions_Å": "Pb3 5.77 2.00 22.40; Ge14 6.88 0.09 20.77; Ge15 3.56 2.01 20.77; Ge17 6.87 3.92 20.77"}, {"state": "Pb in the second atomic layer", "formula": "PbGe₁₂₂H₁₂", "forms_relaxed_by_dft": 2, "bonded_neighbours_Å": {"Pb17": "Ge3 2.69, Ge7 2.70, Ge6 2.71, Ge29 2.76"}, "loewdin_charges_e": {"Pb17": 0.21, "mean of all atoms": 0.03}, "gap_eV": {"r²SCAN+rVV10": 0.56, "HSE06-D3(BJ)": 0.83}, "band_edges_from_the_vacuum_eV": {"r²SCAN+rVV10": {"highest_filled": -4.76, "lowest_empty": -4.2}, "HSE06-D3(BJ)": {"highest_filled": -4.82, "lowest_empty": -3.99}}, "dipole_e_Å": -0.27, "positions_Å": "Ge3 5.60 1.71 22.22; Ge6 9.46 3.91 21.43; Ge7 5.58 6.15 21.42; Pb17 6.79 3.78 20.97; Ge29 6.93 4.00 18.22"}, {"state": "Pb in the third atomic layer", "formula": "PbGe₁₂₂H₁₂", "forms_relaxed_by_dft": 2, "bonded_neighbours_Å": {"Pb29": "Ge43 2.66, Ge40 2.67, Ge41 2.67, Ge17 2.72"}, "loewdin_charges_e": {"Pb29": 0.19, "mean of all atoms": 0.03}, "gap_eV": {"r²SCAN+rVV10": 0.58, "HSE06-D3(BJ)": 0.84}, "band_edges_from_the_vacuum_eV": {"r²SCAN+rVV10": {"highest_filled": -4.79, "lowest_empty": -4.21}, "HSE06-D3(BJ)": {"highest_filled": -4.85, "lowest_empty": -4.0}}, "dipole_e_Å": -0.27, "positions_Å": "Ge17 6.82 3.84 21.14; Pb29 6.94 4.02 18.43; Ge40 8.06 1.89 17.28; Ge41 4.53 3.93 17.28; Ge43 8.16 6.14 17.38"}, {"state": "Pb in the sixth atomic layer", "formula": "PbGe₁₂₂H₁₂", "forms_relaxed_by_dft": 2, "bonded_neighbours_Å": {"Pb66": "Ge55 2.64, Ge54 2.64, Ge52 2.64, Ge78 2.64"}, "loewdin_charges_e": {"Pb66": 0.17, "mean of all atoms": 0.03}, "gap_eV": {"r²SCAN+rVV10": 0.56, "HSE06-D3(BJ)": 0.83}, "band_edges_from_the_vacuum_eV": {"r²SCAN+rVV10": {"highest_filled": -4.79, "lowest_empty": -4.22}, "HSE06-D3(BJ)": {"highest_filled": -4.84, "lowest_empty": -4.02}}, "dipole_e_Å": -0.28, "positions_Å": "Ge52 7.96 1.84 14.95; Ge54 11.74 4.03 14.95; Ge55 7.99 6.16 15.04; Pb66 9.23 4.01 14.14; Ge78 9.24 4.00 11.50"}]}, "run_times": ["r²SCAN+rVV10 relaxation in our DFT code, with the learned potential PET-MAD choosing the steps, 9 runs (135 atoms): 336 to 579 s each on 16 vCPUs (AMD EPYC, Intel Xeon).", "r²SCAN+rVV10 single point in our DFT code, with a search for lower electronic states, 9 runs (135 atoms): 598 to 1,175 s each on 16 vCPUs (AMD EPYC, AMD EPYC 9755, Intel Xeon, Intel Xeon 6975P-C).", "rev-vdW-DF2 single point in our DFT code, with a search for lower electronic states, 6 runs (135 atoms): 404 to 928 s each on 16 vCPUs (AMD EPYC, Intel Xeon).", "RPBE single point in our DFT code, with a search for lower electronic states, 6 runs (135 atoms): 327 to 897 s each on 16 vCPUs (AMD EPYC, Intel Xeon).", "HSE06-D3(BJ) single point in our DFT code, with a search for lower electronic states, 6 runs (135 atoms): 46 to 49 s each on one H100."]}